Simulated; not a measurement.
{"formula": "Ag2HgSiTeSe3", "space_group": "Cm", "property": "electronic permittivity and Born charges", "method": {"name": "HSE06 perturbation theory, with the ions held, on the structure from r²SCAN+rVV10", "program": "dft", "known_error": "In our tests of HSE06 on 19 crystals without moments, the electronic permittivity was typically 2% from the measured one, and at worst 35% too low."}, "notes": ["The structure's stability wasn't tested in HSE06.", "The values leave out spin–orbit coupling.", "The remaining notes are on the crystal's structure and ground state.", "r²SCAN+rVV10 puts Cu's and Ag's filled d levels too high, so such a compound's gap is typically 0.6 to 1.1 eV too narrow, and can close."], "caution": "Some of these results are doubtful; see the notes after them.", "values": {"electronic_permittivity": null, "refractive_index": null, "principal_refractive_indices": null, "birefringence": null, "reflectance_below_the_gap": null, "electronic_polarisability_Å3_per_formula_unit": null, "electronic_permittivity_tensor": null, "born_charges_e": null}, "structure": {"cell": {"a": 8.509, "b": 8.251, "c": 7.282, "beta": 124.3}, "sites": [["Ag", "4b", 0, 0.2202, 0], ["Hg", "2a", 0.4348, 0, 0.4897], ["Si", "2a", 0.9454, 0, 0.4789], ["Te", "2a", 0.3035, 0, 0.7594], ["Se", "2a", 0.828, 0, 0.6915], ["Se", "4b", 0.3619, 0.2784, 0.2511]], "relaxed_in": "r²SCAN+rVV10", "starting_structure": "a calculated one from the Open Quantum Materials Database"}, "ground_state": {"method": "r²SCAN+rVV10", "program": "dft", "energy_above_hull_meV_per_atom": 51, "magnetic_order": "none"}, "notes_on_the_results": {"notes": ["The numbers that follow are only as calculated, and are too unsure to count as results. The response to a field didn't converge with the k-points of our usual mesh, and no finer one was run.", "Electronic permittivity ε∞, with the ions held: 7.61 along b, and from 7.28 to 7.88 in the plane of a and c, with a mean of 7.59. Well below the gap and above the vibrations, the mean gives a refractive index of 2.755, and the birefringence is 0.108.", "Born charges in e, as means over directions: Ag +1.17 (principal values +1.03, +1.14 and +1.36), Hg +2.79 (principal values +1.85, +3.19 and +3.32), Si +2.60 (principal values +2.15, +2.78 and +2.88), Te −1.45 (principal values −2.16, −1.36 and −0.83), Se1 −2.08 (principal values −3.41, −1.60 and −1.23), Se2 −2.10 (principal values −3.21, −1.70 and −1.39).", "Where the gap without exact exchange is narrow or closed, as it is here, HSE06's electronic permittivity can be far off.", "The remaining notes are on the crystal's structure and ground state.", "The crystal's relaxation moved far from the starting structure."]}, "run_times": {"this_property": ["HSE06 single point (8 atoms, 36 k-points): 24 s on 16 vCPUs (AMD EPYC).", "HSE06 DFPT permittivity and Born charges with their ground state (8 atoms, 36 k-points): 12 min on 16 vCPUs (AMD EPYC).", "Together these used 3.2 vCPU-hours."]}}